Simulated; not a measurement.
{"material": "Hf0.5Zr0.5O2 with Ti on 12.5% of the cation sites, stress-free", "wanted": "its permittivity, stiffness and piezoelectric constants", "series": ["Hf0.5Zr0.5O2 with 4 X on cation sites, in a cell of 32 formula units, stress-free: the element X changes", "Hf0.5Zr0.5O2 with n Ti on cation sites, in a cell of 32 formula units, stress-free: the number n changes", "Fluorite oxides with 4 Ti on cation sites, in a cell of 32 formula units, stress-free: the host changes"], "method": "Plane-wave PAW DFT in our DFT code, at 0 K, in a neutral periodic cell of 32 formula units, Hf14Zr14Ti4O64, with a smooth cutoff centred at 570 eV (510 in HSE06). Structures were searched with the learned potential PET-MAD, and relaxed on the forces of r²SCAN+rVV10. The cations are in one fixed quasi-random arrangement. The search for the tetragonal phase leans against forms in which Hf and Zr lose their eighth bond, so such a form can lie lower. The cell's edges are relaxed and its angles held, but for the monoclinic one. Values in r²SCAN, PBEsol, LDA and HSE06 are each relaxed again in that functional, on its own lattice. Gaps are between the last filled and the first empty level on four k-points that include Γ, after a search for lower electronic states. Optical permittivities and Born charges are by perturbation theory, on k-points that our DFT code refines. The ions' harmonic response, the stiffness and the Berry phases are by finite differences on the k-point (¼, ¼, ¼), and in HSE06 on those four points.", "definitions": "Permittivities are relative and at fixed strain, stiffnesses are at fixed field, and piezoelectric constants are the proper ones. All are those of one domain, with no part from moving walls, hopping defects or a change of phase. Axes 1, 2 and 3 are x, y and z, which lie along or near each cell's a, b and c. In the polar phase a is the long axis, and c points along the polarisation as counted from the fluorite structure. The tetragonal phase has a cell like the fluorite's, and its fourfold axis is that of its largest shift, which is usually a. d33f is along c, with the plane across it clamped. A mean is a third of the trace. The effective polar frequency is that at which one vibration with all the Born charges' strength would give the ions' part of the permittivity. The shifts are means along axis 3, for a field or a strain along it, and linearity is tested only there. Coordinations are Hoppe's effective ones.", "known_errors": ["Mean errors of r²SCAN+rVV10 against measurements at room temperature, with marks that were set beforehand: monoclinic and polar fluorites' static permittivity, 17% on 4 values (mark 25%); bulk yttria-stabilised zirconia's static permittivity, 21% on 4 values (mark 20%) and 44% on 1 change with doping, which misses; doped tetragonal and cubic films' static permittivity, 41% on 6 values (mark 25%), which misses; yttria-stabilised zirconia's optical permittivity, 9% on 1 value (mark 10%).", "For HfO2 and its alloys alone, the sizes were off by these amounts: static permittivity −31 to +145% (8 values).", "For ZrO2 and its alloys alone, the sizes were off by these amounts: static permittivity −11 to +27% (6 values); optical permittivity +9% (1 value).", "Laboratories differ by up to about half on these permittivities. Stiffnesses, piezoelectric constants, strained films and uncompensated vacancies weren't checked against measurements.", "Against denser k-meshes, in one or two doped cells, the semilocal permittivities, stiffnesses and e33 moved by 0.2% at most, and the shears' e by under 2%, but the one k-point splits tetragonal HfO2's two equal principal values by up to 6%.", "In 16 polar cells VASP, along our DFT code's patterns of shifts, differed on average by 2.9% in the ions' part of ε33, 3.7% in e33 and 0.6% in C33.", "In 3 doped hafnias, the standard deviation between two or three quasi-random arrangements was 0 to 2% in the monoclinic phase's mean static permittivity, 1 to 5% in the polar one's, 18 to 39% in the tetragonal one's and 7 to 43% in e33.", "In 5 doped zirconias, the standard deviation between two or three quasi-random arrangements was 0 to 1% in the monoclinic phase's mean static permittivity, 1 to 10% in the polar one's, 2 to 7% in the tetragonal one's and 3 to 32% in e33."], "doubts": ["Some of these results are doubtful; see the notes after them."], "phases": {"polar orthorhombic (Pca2₁)": {"mean_static_permittivity": {"r²SCAN+rVV10": 27.7, "r²SCAN": 29.3, "PBEsol": 29.2, "LDA": 26.3, "HSE06": 31.9}, "static_permittivity_11_22_33": {"r²SCAN+rVV10": [23.0, 30.0, 30.2], "r²SCAN": [23.5, 32.0, 32.5], "PBEsol": [24.6, 32.2, 30.7], "LDA": [23.1, 29.2, 26.7], "HSE06": [23.3, 34.6, 37.9]}, "mean_optical_permittivity": {"r²SCAN+rVV10": 5.14, "r²SCAN": 5.1, "PBEsol": 5.61, "LDA": 5.63, "HSE06": 4.7}, "e33_C_per_m2": {"r²SCAN+rVV10": -2.23, "r²SCAN": -2.26, "PBEsol": -2.06, "LDA": -1.85, "HSE06": -3.11}, "e31_C_per_m2": {"r²SCAN+rVV10": -3.48, "r²SCAN": -4.13, "PBEsol": -3.21, "LDA": -2.08, "HSE06": -5.73}, "e32_C_per_m2": {"r²SCAN+rVV10": -2.54, "r²SCAN": -2.67, "PBEsol": -2.37, "LDA": -1.91, "HSE06": -3.47}, "e15_C_per_m2": {"r²SCAN+rVV10": -0.53, "r²SCAN": -0.62, "PBEsol": -0.54, "LDA": -0.38, "HSE06": -0.78}, "e24_C_per_m2": {"r²SCAN+rVV10": 0.7, "r²SCAN": 0.63, "PBEsol": 0.76, "LDA": 0.85, "HSE06": 0.36}, "d33_pm_per_V": {"r²SCAN+rVV10": -3.5, "r²SCAN": -3.4, "PBEsol": -3.2, "LDA": -3.0, "HSE06": -7.6}, "d31_pm_per_V": {"r²SCAN+rVV10": -10.4, "r²SCAN": -16.1, "PBEsol": -9.6, "LDA": -3.7, "HSE06": -37.3}, "d32_pm_per_V": {"r²SCAN+rVV10": -2.9, "r²SCAN": -2.8, "PBEsol": -2.8, "LDA": -2.4, "HSE06": -3.9}, "d15_pm_per_V": {"r²SCAN+rVV10": -7.0, "r²SCAN": -9.4, "PBEsol": -7.6, "LDA": -4.4, "HSE06": -17.9}, "d24_pm_per_V": {"r²SCAN+rVV10": 7.7, "r²SCAN": 7.3, "PBEsol": 9.1, "LDA": 9.9, "HSE06": 3.3}, "d33f_pm_per_V": {"r²SCAN+rVV10": -6.18, "r²SCAN": -6.26, "PBEsol": -5.93, "LDA": -4.92, "HSE06": -9.17}, "C11_C22_C33_GPa": {"r²SCAN+rVV10": [297, 380, 369], "r²SCAN": [241, 372, 367], "PBEsol": [294, 366, 355], "LDA": [378, 397, 378], "HSE06": [166, 362, 360]}, "C23_C13_C12_GPa": {"r²SCAN+rVV10": [110, 66, 104], "r²SCAN": [107, 47, 81], "PBEsol": [110, 71, 107], "LDA": [129, 110, 149], "HSE06": [94, 12, 47]}, "C44_C55_C66_GPa": {"r²SCAN+rVV10": [86, 79, 124], "r²SCAN": [83, 66, 113], "PBEsol": [79, 74, 118], "LDA": [86, 89, 132], "HSE06": [85, 53, 108]}, "Hill_bulk_and_shear_moduli_GPa": {"r²SCAN+rVV10": [175, 106], "r²SCAN": [155, 98], "PBEsol": [174, 100], "LDA": [214, 110], "HSE06": [117, 90]}, "gap_eV": {"r²SCAN+rVV10": 3.33, "r²SCAN": 3.34, "PBEsol": 2.94, "LDA": 2.97, "HSE06": 4.74}, "lattice_constants_A": {"r²SCAN+rVV10": [5.236, 4.996, 5.036], "r²SCAN": [5.266, 5.009, 5.054], "PBEsol": [5.225, 4.992, 5.029], "LDA": [5.171, 4.953, 4.983], "HSE06": [5.275, 5.002, 5.051]}, "what_explains_them_in_r²SCAN+rVV10": {"volume_per_cation_site_A3": 32.93, "density_g_per_cm3": 7.864, "by_element": {"Ti": {"coordination": 6.0, "bond_A": 2.012, "bader_charge_e": 2.36, "mean_born_charge_e": 5.28, "shift_against_O_pm_per_MV_per_cm": 1.32, "shift_against_O_pm_per_percent_of_strain": -1.88}, "Hf": {"coordination": 6.7, "bond_A": 2.126, "bader_charge_e": 2.73, "mean_born_charge_e": 5.31, "shift_against_O_pm_per_MV_per_cm": 0.9, "shift_against_O_pm_per_percent_of_strain": -1.34}, "Zr": {"coordination": 6.7, "bond_A": 2.14, "bader_charge_e": 2.69, "mean_born_charge_e": 5.37, "shift_against_O_pm_per_MV_per_cm": 0.99, "shift_against_O_pm_per_percent_of_strain": -1.4}, "O": {"coordination": 3.3, "bond_A": 2.114, "bader_charge_e": -1.33, "mean_born_charge_e": -2.67}}, "largest_shear_stress_that_the_held_shape_leaves_GPa": 0.4, "anions'_mean_polar_shift_A": 0.276, "effective_polar_frequency_per_cm": 287, "ions'_part_of_the_permittivity_33": {"linear": 25.2, "between fields of ±1 MV/cm": 25.2}, "with_the_ions_clamped": {"e33_C_per_m2": 0.66, "C33_GPa": 442}, "ions'_part_of_e33_C_per_m2": {"linear": -2.89, "between strains of ±0.5%": -2.89}}}, "tetragonal (P4₂/nmc)": {"mean_static_permittivity": {"r²SCAN+rVV10": 62.0, "PBEsol": 53.5, "LDA": 49.9, "HSE06": 46.7}, "static_permittivity's_principal_values": {"r²SCAN+rVV10": [19.2, 53.0, 114.0], "PBEsol": [20.7, 51.3, 88.4], "LDA": [20.4, 61.2, 68.2], "HSE06": [19.6, 45.9, 74.7]}, "mean_optical_permittivity": {"r²SCAN+rVV10": 5.06, "PBEsol": 5.52, "LDA": 5.56, "HSE06": 4.66}, "Hill_bulk_and_shear_moduli_GPa": {"r²SCAN+rVV10": [161, 36]}, "gap_eV": {"r²SCAN+rVV10": 3.57, "PBEsol": 3.13, "LDA": 3.1, "HSE06": 4.94}, "lattice_constants_A": {"r²SCAN+rVV10": [5.226, 5.044, 5.047], "PBEsol": [5.212, 5.039, 5.042], "LDA": [5.142, 4.995, 5.006], "HSE06": [5.253, 5.057, 5.041]}, "share_of_Hf_and_Zr_with_eight_bonds_of_those_that_vacancies_allow": {"r²SCAN+rVV10": 0.64, "PBEsol": 0.64, "LDA": 0.75, "HSE06": 0.46}, "no_value": {"r²SCAN": "It relaxed to a structure nearer to the polar phase. It ended 0.15 Å rms from the pure polar phase, with 0 atoms over 0.7 Å from its sites, and 19% of the way to the Pbcn phase."}, "what_explains_them_in_r²SCAN+rVV10": {"volume_per_cation_site_A3": 33.26, "density_g_per_cm3": 7.788, "by_element": {"Ti": {"coordination": 4.8, "bond_A": 1.914, "bader_charge_e": 2.34, "mean_born_charge_e": 5.27, "shift_against_O_pm_per_MV_per_cm": 1.99}, "Hf": {"coordination": 6.3, "bond_A": 2.117, "bader_charge_e": 2.73, "mean_born_charge_e": 5.33, "shift_against_O_pm_per_MV_per_cm": 2.33}, "Zr": {"coordination": 6.5, "bond_A": 2.141, "bader_charge_e": 2.7, "mean_born_charge_e": 5.41, "shift_against_O_pm_per_MV_per_cm": 2.32}, "O": {"coordination": 3.0, "bond_A": 2.095, "bader_charge_e": -1.33, "mean_born_charge_e": -2.68}}, "largest_shear_stress_that_the_held_shape_leaves_GPa": 1.2, "anions'_mean_tetragonal_shift_along_a_b_c_A": [0.33, 0.02, 0.03], "effective_polar_frequency_per_cm": 181, "ions'_part_of_the_permittivity_33": {"linear": 55.4, "between fields of ±1 MV/cm": 54.4}}}, "monoclinic (P2₁/c)": {"mean_static_permittivity": {"r²SCAN+rVV10": 21.0, "r²SCAN": 21.3, "PBEsol": 21.7, "LDA": 20.6, "HSE06": 20.8}, "static_permittivity's_principal_values": {"r²SCAN+rVV10": [16.3, 22.4, 24.3], "r²SCAN": [16.6, 22.6, 24.8], "PBEsol": [17.0, 22.9, 25.3], "LDA": [16.1, 21.8, 23.9], "HSE06": [16.4, 21.8, 24.1]}, "mean_optical_permittivity": {"r²SCAN+rVV10": 4.98, "r²SCAN": 4.94, "PBEsol": 5.4, "LDA": 5.42, "HSE06": 4.56}, "Hill_bulk_and_shear_moduli_GPa": {"r²SCAN+rVV10": [176, 95]}, "gap_eV": {"r²SCAN+rVV10": 3.34, "r²SCAN": 3.32, "PBEsol": 2.95, "LDA": 2.99, "HSE06": 4.65}, "lattice_constants_A": {"r²SCAN+rVV10": [5.252, 5.069, 5.17], "r²SCAN": [5.289, 5.093, 5.167], "PBEsol": [5.257, 5.072, 5.159], "LDA": [5.198, 5.025, 5.126], "HSE06": [5.29, 5.096, 5.149]}, "what_explains_them_in_r²SCAN+rVV10": {"angles_deg": [90.0, 90.0, 99.2], "volume_per_cation_site_A3": 33.97, "density_g_per_cm3": 7.625, "by_element": {"Ti": {"coordination": 6.0, "bond_A": 2.017, "bader_charge_e": 2.35, "mean_born_charge_e": 5.16, "shift_against_O_pm_per_MV_per_cm": 0.92}, "Hf": {"coordination": 6.8, "bond_A": 2.124, "bader_charge_e": 2.72, "mean_born_charge_e": 5.24, "shift_against_O_pm_per_MV_per_cm": 0.53}, "Zr": {"coordination": 6.7, "bond_A": 2.134, "bader_charge_e": 2.68, "mean_born_charge_e": 5.3, "shift_against_O_pm_per_MV_per_cm": 0.57}, "O": {"coordination": 3.4, "bond_A": 2.115, "bader_charge_e": -1.33, "mean_born_charge_e": -2.63}}, "effective_polar_frequency_per_cm": 335, "ions'_part_of_the_permittivity_33": {"linear": 17.4, "between fields of ±1 MV/cm": 17.4}}}}, "changes": {"from": "Hf0.5Zr0.5O2, stress-free", "the polar phase's mean static permittivity": {"r²SCAN+rVV10": 4.8, "r²SCAN": 5.7, "PBEsol": 5.0, "LDA": 3.6, "HSE06": 9.2, "methods_agree_on_the_sign": "yes"}, "the polar phase's e33, in C/m²": {"r²SCAN+rVV10": -0.71, "r²SCAN": -0.89, "PBEsol": -0.62, "LDA": -0.24, "HSE06": -1.76, "methods_agree_on_the_sign": "yes"}, "the polar phase's d33 with its plane clamped, in pm/V": {"r²SCAN+rVV10": -2.3, "r²SCAN": -2.78, "PBEsol": -2.11, "LDA": -0.76, "HSE06": -5.85, "methods_agree_on_the_sign": "yes"}, "the tetragonal phase's mean static permittivity": {"r²SCAN+rVV10": 1.8, "PBEsol": -9.9, "LDA": 3.7, "HSE06": -16.2, "methods_agree_on_the_sign": "no"}, "the monoclinic phase's mean static permittivity": {"r²SCAN+rVV10": 2.5, "r²SCAN": 2.5, "PBEsol": 2.3, "LDA": 2.1, "HSE06": 2.7, "methods_agree_on_the_sign": "yes"}}, "r²SCAN+rVV10_structure_of_the_polar_phase": {"cell_A": [[10.472, 0.0, 0.0], [0.0, 9.993, 0.0], [0.0, 0.0, 10.072]], "fractional_positions": {"Ti": "0.9793 0.9958 0.9973; 0.7702 0.4917 0.7476; 0.4758 0.4984 0.4926; 0.5171 0.2589 0.2568", "Hf": "0.9832 0.9904 0.5010; 0.0166 0.7609 0.2485; 0.9852 0.4921 0.5016; 0.0146 0.2572 0.7487; 0.7356 0.7539 0.4982; 0.7334 0.2630 0.5046; 0.5145 0.7507 0.7468; 0.5167 0.7587 0.2487; 0.4837 0.4861 0.0059; 0.5193 0.2638 0.7513; 0.2667 0.9919 0.2465; 0.2340 0.7593 0.0019; 0.2340 0.7601 0.4984; 0.2346 0.2544 0.9979", "Zr": "0.0149 0.7598 0.7531; 0.9830 0.4897 0.9974; 0.0145 0.2570 0.2512; 0.7643 0.9899 0.7507; 0.7650 0.9952 0.2475; 0.7369 0.7549 0.9986; 0.7638 0.4904 0.2539; 0.7311 0.2603 0.0040; 0.4881 0.9934 0.9975; 0.4870 0.9924 0.5011; 0.2657 0.9906 0.7527; 0.2676 0.4918 0.7489; 0.2653 0.4884 0.2505; 0.2382 0.2586 0.4990", "O": "0.8651 0.8548 0.8735; 0.8837 0.8534 0.6225; 0.8650 0.8543 0.3726; 0.8910 0.8607 0.1194; 0.9314 0.5868 0.8161; 0.8156 0.5868 0.5743; 0.9339 0.5915 0.3229; 0.8165 0.5880 0.0729; 0.8592 0.3583 0.8692; 0.8881 0.3564 0.6243; 0.8652 0.3554 0.3763; 0.8833 0.3520 0.1234; 0.9350 0.0877 0.8260; 0.8172 0.0915 0.5727; 0.9320 0.0897 0.3223; 0.8195 0.0863 0.0643; 0.6143 0.8828 0.8713; 0.6343 0.8852 0.6222; 0.6159 0.8960 0.3722; 0.6372 0.8906 0.1225; 0.6872 0.6450 0.8105; 0.5625 0.6464 0.5610; 0.6842 0.6616 0.3183; 0.5670 0.6564 0.0706; 0.6138 0.3917 0.8832; 0.6486 0.3924 0.6402; 0.6060 0.3941 0.3866; 0.6294 0.3929 0.1349; 0.6787 0.1531 0.8291; 0.5706 0.1588 0.5756; 0.6808 0.1679 0.3184; 0.5659 0.1587 0.0833; 0.3656 0.8517 0.8733; 0.3851 0.8508 0.6229; 0.3671 0.8603 0.3723; 0.3872 0.8550 0.1234; 0.4344 0.5871 0.8231; 0.3185 0.5881 0.5638; 0.4346 0.5902 0.3253; 0.3164 0.5870 0.0709; 0.3653 0.3525 0.8755; 0.3946 0.3630 0.6206; 0.3678 0.3574 0.3745; 0.3875 0.3465 0.1298; 0.4352 0.0901 0.8178; 0.3182 0.0886 0.5682; 0.4368 0.1036 0.3167; 0.3148 0.0848 0.0640; 0.1110 0.8981 0.8830; 0.1337 0.8945 0.6266; 0.1162 0.8961 0.3763; 0.1377 0.8910 0.1285; 0.1839 0.6610 0.8208; 0.0695 0.6596 0.5701; 0.1851 0.6617 0.3187; 0.0666 0.6571 0.0700; 0.1145 0.3915 0.8735; 0.1367 0.3929 0.6240; 0.1150 0.3945 0.3746; 0.1342 0.3858 0.1229; 0.1852 0.1621 0.8156; 0.0667 0.1587 0.5690; 0.1844 0.1602 0.3156; 0.0630 0.1453 0.0633"}}, "notes_on_the_results": {"doubts": ["The polar phase's softest strain has a modulus of 75 GPa in r²SCAN+rVV10, 64 GPa in r²SCAN, 69 GPa in PBEsol, 83 GPa in LDA and 47 GPa in HSE06, so the constants d that involve it are uncertain.", "The methods disagree widely on the polar phase's e33, in C/m²: from -3.11 to -1.85.", "In every method the tetragonal cell has distorted with the cell's own period, and only 46 to 75% of the Hf and Zr that could have eight bonds keep them. That can halve its permittivity."]}, "run_times": ["one phase's search with PET-MAD, and its r²SCAN+rVV10 relaxations in our DFT code, 3 runs (96 atoms): 193 to 444 s each on 4 vCPUs (AMD EPYC).", "one phase's search with PET-MAD, and its r²SCAN+rVV10 relaxations in our DFT code, 3 runs (96 atoms): 168 to 699 s each on 8 vCPUs (AMD EPYC).", "r²SCAN+rVV10 relaxations and responses to fields and strains, for 3 phases, in our DFT code (96 atoms): 4,760 s on 8 vCPUs (AMD EPYC).", "the phases relaxed again in r²SCAN, in our DFT code, with steps from PET-MAD (96 atoms): 427 s on 4 vCPUs (AMD EPYC).", "r²SCAN relaxations and responses to fields and strains, for 2 phases, in our DFT code (96 atoms): 1,725 s on 8 vCPUs (AMD EPYC).", "the phases relaxed again in PBEsol, in our DFT code, with steps from PET-MAD (96 atoms): 188 s on 4 vCPUs (AMD EPYC).", "PBEsol relaxations and responses to fields and strains, for 3 phases, in our DFT code (96 atoms): 2,706 s on 8 vCPUs (AMD EPYC).", "the phases relaxed again in LDA, in our DFT code, with steps from PET-MAD (96 atoms): 230 s on 4 vCPUs (AMD EPYC).", "LDA relaxations and responses to fields and strains, for 3 phases, in our DFT code (96 atoms): 2,127 s on 8 vCPUs (AMD EPYC).", "HSE06 relaxations and responses to fields and strains, for 3 phases, in our DFT code (96 atoms): 447 s on one H200."]}